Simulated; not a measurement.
{"formula": "Cu2InAlSe2S2", "space_group": "C2", "property": "electronic permittivity and Born charges", "method": {"name": "HSE06 perturbation theory, with the ions held, on the structure from r²SCAN", "program": "dft", "known_error": "In our tests of HSE06 on 19 crystals without moments, the electronic permittivity was typically 2% from the measured one, and at worst 35% too low."}, "notes": ["Those differ slightly, which adds to the error of any difference between the runs, and can by itself fail a check.", "The indices and the reflectance, at normal incidence, hold well below the gap and above the vibrations, and the polarisability is by Clausius and Mossotti's relation. A single permittivity is a mean over directions, and the single index and the reflectance follow from the mean electronic permittivity. The principal indices are listed lowest first, and the birefringence is their spread.", "Tensors have x along a and y in the plane of a and b, and a Born tensor is that of the atom at its site's listed position, with a row for each direction of the field. An element's sites are numbered in the structure's order.", "The structure's stability wasn't tested in HSE06.", "The remaining notes are on the crystal's structure and ground state.", "r²SCAN puts Cu's and Ag's filled d levels too high, so such a compound's gap is typically 0.6 to 1.1 eV too narrow, and can close."], "caution": "Some of these results are doubtful; see the notes after them.", "values": {"electronic_permittivity": 6.58, "refractive_index": 2.57, "principal_refractive_indices": [2.558, 2.559, 2.579], "birefringence": 0.021, "reflectance_below_the_gap": 0.193, "electronic_polarisability_Å3_per_formula_unit": 26.5, "electronic_permittivity_tensor": [[6.65, 0, 0.02], [0, 6.54, 0], [0.02, 0, 6.55]], "born_charges_e": [{"site": "Cu1", "mean": 0.83, "tensor": [[0.88, 0, 0.09], [0, 0.93, 0], [-0.02, 0, 0.68]]}, {"site": "Cu2", "mean": 0.85, "tensor": [[0.83, 0, -0.01], [0, 0.77, 0], [0.04, 0, 0.96]]}, {"site": "In", "mean": 2.91, "tensor": [[2.85, 0, 0.05], [0, 3.06, 0], [-0.03, 0, 2.83]]}, {"site": "Al", "mean": 2.55, "tensor": [[2.48, 0, -0.37], [0, 2.67, 0], [0.39, 0, 2.51]]}, {"site": "Se", "mean": -1.68, "tensor": [[-1.59, -0.38, 0.18], [-0.25, -1.77, 0.45], [0.03, 0.43, -1.67]]}, {"site": "S", "mean": -1.89, "tensor": [[-1.93, 0.5, -0.05], [0.53, -1.94, 0.33], [-0.22, 0.43, -1.81]]}]}, "structure": {"cell": {"a": 7.822, "b": 11.093, "c": 5.544, "beta": 134.79}, "sites": [["Cu", "2a", 0, 0, 0], ["Cu", "2b", 0, 0.7211, 0.5], ["In", "2a", 0, 0.4867, 0], ["Al", "2b", 0, 0.2293, 0.5], ["Se", "4c", 0.2315, 0.8518, 0.9993], ["S", "4c", 0.2331, 0.1162, 0.478]], "relaxed_in": "r²SCAN", "starting_structure": "a calculated one from the Open Quantum Materials Database"}, "ground_state": {"method": "r²SCAN", "program": "dft", "energy_above_hull_meV_per_atom": 45, "magnetic_order": "none"}, "notes_on_the_results": {"notes": ["The field's first k-mesh was too coarse, so HSE06's response is from a finer one.", "Where the gap without exact exchange is narrow or closed, as it is here, HSE06's electronic permittivity can be far off."]}, "run_times": {"this_property": ["HSE06 single point (8 atoms, 48 k-points): 27 s on 16 vCPUs (AMD EPYC).", "HSE06 DFPT permittivity and Born charges with their ground state (8 atoms, 48 k-points): 18 min on 16 vCPUs (AMD EPYC).", "HSE06 DFPT permittivity and Born charges with their ground state (8 atoms, 225 k-points, 360-point k-mesh for the field's response in a reduced basis, 1,680-point k-mesh for the sum of the electric susceptibility, 3×3×3 k-mesh for the exact exchange in that response): 40 min on 32 vCPUs (AMD EPYC).", "r²SCAN DFPT permittivity and Born charges with their ground state (8 atoms, 48 k-points): 69 s on 16 vCPUs (AMD EPYC).", "r²SCAN DFPT permittivity and Born charges with their ground state (8 atoms, 128 k-points, 432-point k-mesh for the density and further k-points of its own for the field's response): 84 s on 16 vCPUs (AMD EPYC).", "Together these used 27 vCPU-hours."]}}